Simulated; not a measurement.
{"formula": "CaLaRh2In4", "space_group": "Amm2", "property": "optical response and colour of a metal", "method": {"name": "r²SCAN", "program": "dft", "known_error": "In our tests on 21 metals, its reflectance near 633 nm missed the measured one by 4 percentage points in the median, but by 19 to 28 in copper, TiN and AuAl₂, and in an earlier test by 38 in VN."}, "notes": ["The spectrum is that of independent particles, without local fields or spin–orbit coupling. The free electrons' damping isn't calculated, but taken as 0.1 eV. The transitions between bands are smeared by 0.1 eV, and their lifetimes, which would smooth peaks and dips, are left out.", "A reflectance is a flat surface's at normal incidence, and the colour is that of its mirror reflection in daylight. They and ε are means over polarisations. The film is free-standing and has that mean ε, and the sunlight is AM1.5G. The sphere is far smaller than the wavelength, and a value for a range is a mean over photon energy. The dip is the lowest clear local minimum from 390 to 750 nm, and its place is only rough.", "r²SCAN misplaces the f levels of La, so the transitions from or to them are unreliable.", "The lowest plasmon is taken as the first energy at which ε₁ rises through zero with an ε₂ under 2, or under 5 if that zero is sharp. The strongest peak of energy loss can lie far higher. Over 8 eV ε₁ often grazes zero, so the plasmon can be many eV wide, and another zero could have counted. Its energy hasn't been tested against measurement."], "structure": {"cell": {"a": 7.991, "b": 4.47, "c": 10.167}, "sites": [["Ca", "2a", 0, 0, 0], ["La", "2b", 0.5, 0, 0.1225], ["Rh", "2a", 0, 0, 0.2773], ["Rh", "2b", 0.5, 0, 0.858], ["In", "4c", 0.1935, 0, 0.7147], ["In", "4c", 0.2956, 0, 0.4136]], "relaxed_in": "r²SCAN", "starting_structure": "a calculated one from the Open Quantum Materials Database"}, "values": {"unscreened_plasma_energy_of_free_electrons_eV": 3.81, "least_unscreened_plasma_energy_over_polarisations_eV": 3.43, "polarisation_of_plasmon_and_onset": "along b", "lowest_plasmon_eV": 12.15, "interband_onset_eV": null, "reflectance_percent": {"450 nm": 48, "550 nm": 46, "633 nm": 50, "650 nm": 50}, "permittivity_at_633_nm": {"ε1": 1.1, "ε2": 16}, "dip_in_reflectance": {"wavelength_nm": 520, "reflectance_percent": 45}, "interband_ε2": {"0.5 eV": 48, "0.75 eV": 41, "1 eV": 29, "1.25 eV": 26, "1.5 eV": 17, "2 eV": 16, "3 eV": 15, "5 eV": 7.7}, "colour_CIELAB": {"L*": 74, "a*": 4, "b*": -1, "C*": 4}, "sunlight_absorbed_by_an_opaque_piece_percent": 44, "daylight_through_a_10_nm_film_percent": 29, "width_of_hyperbolic_range_eV": 0.0, "absorption_of_a_small_sphere_in_water_um2_per_um3": {"400 to 700 nm": 16, "700 to 1350 nm": 6.7}, "mean_interband_ε2_from_800_to_2500_nm": 31}, "ground_state": {"method": "r²SCAN", "program": "dft", "energy_above_hull_meV_per_atom": 0, "magnetic_order": "none"}, "notes_on_the_results": {"notes": ["The free electrons' plasma energy is 3.81 eV (3.8 along a, 4.2 along b and 3.4 along c). The plasmon is given for light polarised along b, where the crystal conducts best. That polarisation's ε₁ first rises through zero at 0.70 eV, but with an ε₂ of 42 that is too damped to count as a plasmon. The lowest zero that is sharp, or has little loss, is the plasmon at 12.15 eV.", "For light polarised along b, the ε₂ of the transitions between bands is already over 1 at 0.3 eV, the lowest energy that is looked at, so no onset is given. A clear window, in which it stays under 1 just above the plasmon, is looked for only where the plasmon lies under 5 eV.", "At 633 nm, by axis, ε is −0.51 + 12i along a, −2.6 + 16i along b and 6.4 + 20i along c. Depending on the polarisation, it reflects 46% along a, 53% along b and 50% along c, a contrast of 7 points.", "The absorption of a small sphere of it in water has no strong, clear peak between 0.5 and 5 eV, but rises to 67 μm² per μm³ by 5 eV. The sphere's plasmon needs ε₁ near −3.5 and a small ε₂.", "From 0.92 eV to 3.41 eV, ε₁ is negative for one polarisation and positive for another, and that is the widest of several such stretches. But to count as hyperbolic it has to be larger in size than ε₂ in both, and no such range is 0.05 eV wide. Within that stretch it comes nearest at 1.48 eV, where ε is −6.7 + 13i along a, −9.5 + 18i along b and 5.9 + 21i along c."]}, "run_times": {"this_property": ["r²SCAN single point with independent-particle optics (8 atoms, 400 k-points, 79 empty bands, k·p interpolation between the k-points): 65 min on 4 vCPUs (AMD EPYC)."]}}